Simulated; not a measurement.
{"formula": "YMg3Pd2", "space_group": "P6/mmm", "property": "electric field gradients and quadrupole couplings", "method": {"name": "r²SCAN", "program": "our DFT code", "known_error": "In our tests on 74 crystals, 83 quadrupole couplings of various elements lay typically 10% from the measured ones, and within 25% four times in five, though small ones can be far off."}, "notes": ["The gradients are for atoms at rest. Vzz is the tensor's principal value of largest size. A coupling is the size of eQVzz/h, for the isotope's tabulated quadrupole moment Q (Stone, IAEA, INDC(NDS)-0833, 2021).", "The gradient at Pd is what is left of large parts that cancel. In our repeats of gradients over 0.3 × 10²¹ V/m² that passed our other checks, our DFT code's and VASP's sizes differed by over a quarter at 3 of 36 sites of Pd and 12 of 55 of Pt."], "caution": "Some of these results are doubtful; see the notes after them.", "structure": {"cell": {"a": 5.666, "c": 4.309}, "sites": [["Y", "1a", 0, 0, 0], ["Mg", "3g", 0.5, 0, 0.5], ["Pd", "2c", "1/3", "2/3", 0]], "relaxed_in": "r²SCAN", "starting_structure": "a calculated one from the Alexandria database"}, "values": {"sites": {"Y": {"Vzz_1e21_V_per_m2": 5.97, "asymmetry": 0.0}, "Mg": {"Vzz_1e21_V_per_m2": 1.81, "asymmetry": 0.25, "Vzz_axis": "at right angles to c", "isotope": "25Mg", "quadrupole_coupling_size_MHz": 8.69, "highest_NQR_line_MHz": 2.57}, "Pd": {"Vzz_1e21_V_per_m2": 4.76, "asymmetry": 0.0, "isotope": "105Pd", "quadrupole_coupling_size_MHz": 76.0, "highest_NQR_line_MHz": 22.8}}}, "ground_state": {"method": "r²SCAN", "program": "our DFT code", "energy_above_hull_meV_per_atom": 71, "magnetic_order": "none"}, "notes_on_the_results": {"notes": ["At Y and Pd, a coarser mesh of k-points may change the gradient by up to a quarter, or by 0.04 × 10²¹ V/m² where it is small."]}, "run_times": {"this_property": ["Our DFT code, r²SCAN single point with electric field gradients (6 atoms, 4,275 k-points): 12 s on 16 vCPUs (Intel Xeon).", "Our DFT code, r²SCAN single point with electric field gradients (6 atoms, 1,815 k-points): 23 s on 4 vCPUs (Intel Xeon).", "Together these used 4.7 vCPU-minutes."]}}